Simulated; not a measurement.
{"step": "Ni(dmap)2* + H* → Ni(dmap)* + Hdmap*", "abbreviations": {"Hdmap": "1-dimethylamino-2-propanol, C5H13NO", "dmap": "1-dimethylamino-2-propoxide, C5H12NO"}, "face": "NiAl(110)", "about": "Part of a network of reactions for the thermal atomic layer deposition of NiAl on itself. The slab was cut from the crystal at rev-vdW-DF2's lattice (a = 2.881 Å), and is 6.2 Å thick, with its lowest 50% of atoms held and Al and Ni outermost. In rev-vdW-DF2 it had the lowest surface energy of 8 endings of 5 low-index faces that aren't polar, each in its smallest cell, at chemical potentials midway between those of the film's equilibria with its two neighbouring solids. In rev-vdW-DF2's tests of this slab with Cl, CO and an adatom, a finer k-mesh than the energies' moved an energy of adsorption by up to 0.02 eV (1.2%), a wider cell (where the site was the same) by 0.01 eV (1.1%), and more held layers by 0.04 eV (2.9%), where the percentages are of those energies' mean size.", "method": "Plane-wave PAW DFT in our DFT code. rev-vdW-DF2 made the structures and vibrations, from starts that learned potentials proposed, and r²SCAN+rVV10, optB88-vdW and RPBE are single points on those structures. optB88-vdW is close kin to rev-vdW-DF2, so their agreement shows little, and RPBE has no dispersion, so it binds large fragments too weakly. A star marks what is adsorbed. Each fragment is alone in its cell on a clean face, where a film that grows is crowded and rough. Energies are electronic, with no zero-point energy unless they say so. The slab is Al56Ni56, with its lowest 56 atoms held, in a cell of 1.64 nm² by 25 Å, with a dipole correction. Its k-mesh is 2×2 shifted for structures and 3×3 for energies, which are extrapolated from a Gaussian smearing of 0.2 eV. Each energy had a search for lower electronic states. rev-vdW-DF2's also tested for a magnet, and the other methods have spin only where it found one. Wavenumbers are with the slab held still, so by the reduced mass the stretch of a bond to one of its atoms is too low, by up to about half where that atom is much the lighter. Reactants and products are each at their lowest found, and apart, from runs that aren't among those timed here. For a metal complex that any cycle doses, a whole silane, H2, O2, O3 and N2O, that is only among the forms in which it lands from the gas. Atoms count as bonded within 1.22 times the sum of their covalent radii plus 0.1 Å, and hollows of different stacking aren't told apart.", "search": "The learned potential PET-MAD began 64 scans, and refined the lowest. Another learned potential climbed from 32 copies of the lowest tops. A second search began from a low pose of Ni(dmap)2* that DFT had relaxed. DFT tried 5 of the lowest paths, and a lower one may exist. Moves between sites and conformers are taken to be faster than the step. One calculator jumped between all these structures, which is the likely cause of any warning on its trajectory's energy.", "known_errors": ["Against 15 barriers of small molecules on Ru, Rh, Ir and NiAl, derived from measurements (three are those of functionals that match molecular beams, one of them RPBE), the mean absolute error was 0.41 eV (46% of the mean size) in rev-vdW-DF2, 0.50 (55%) in r²SCAN+rVV10, 0.35 (39%) in optB88-vdW and 0.16 (18%) in RPBE. On average rev-vdW-DF2 put the 7 from the gas 0.56 eV (77%) too low, the 5 splittings on the surface 0.29 eV (31%) too low and the 3 recombinations 0.28 eV (22%) too high. In rev-vdW-DF2, 29 differences between them of over 0.2 eV (0.87 on average) were 58% off, and 86% had the right sign. So rev-vdW-DF2 missed our pass mark (0.2 eV and 25%, with differences under 50% off and 85% right in sign). RPBE met it. Trends between faces are barely tested. No measured case had a halogen, a precursor or a large ligand, or was on Mo or a silicide.", "In all 26 whole reactions that were checked against tabulated enthalpies (of metal halides, carbonyls and RuO₄), all four methods put the way from the gaseous precursor to the film too far uphill, by a mean 1.6 to 1.9 eV a molecule (47% to 57% of the mean size). Their spread doesn't show this error, and how it's shared among the steps is unknown.", "A random 162 steps were searched again on PET-MAD alone, about three times as hard and from another seed. In rev-vdW-DF2 its top was over 0.1 eV lower (about 14% of a typical barrier) in 24, and that much higher in 11. Only 10 of the lower ones were converged saddles that lead to the products, and those were at most 0.5 eV lower.", "As a test of the program alone, VASP made r²SCAN+rVV10 single points on the same structures for 1099 steps of smaller fragments without spin. Its barriers differed from our DFT code's by a mean 0.004 eV (0.6% of their mean size), and by at most 0.03."], "outcome": "On the lowest proposed path DFT couldn't converge this step's saddle, so the barrier is only an estimate, which may be too high or too low. The top is no stationary point: DFT relaxed it with its reacting coordinates held where PET-MAD's path was highest, and with springs on any other bond within the adsorbate that was about to part. ", "reaction_energy_eV": {"rev-vdW-DF2": -0.63, "r²SCAN+rVV10": -0.05, "optB88-vdW": -0.51, "RPBE": -0.94, "range": "0.89 eV, 167% of their mean size (0.58 eV without RPBE)", "signs": "agree"}, "in_rev-vdW-DF2": {"apart": {"Ni(dmap)2*": "O to 1 Al (×2)", "H*": "H to 1 Al and 2 Ni", "Ni(dmap)*": "Ni to 2 Al and 2 Ni; O to 1 Al", "Hdmap*": "O to 1 Al"}, "at_the_top": {"bonds_to_the_slab_Å": {"Ni1–Ni(s)": [2.39, 2.44], "Ni1–Al(s)": [2.4, 2.62], "O8–Al(s)": [1.85], "O27–Al(s)": [1.89], "H40–Ni(s)": [1.77]}, "own_bonds_Å": {"C2–C6": 1.52, "Ni1–O8": 2.05, "C6–O8": 1.43, "C6–C9": 1.54, "Ni1–N12": 2.03, "C9–N12": 1.49, "N12–C13": 1.48, "N12–C17": 1.48, "C21–C25": 1.51, "C25–O27": 1.47, "C25–C28": 1.53, "C28–N31": 1.47, "N31–C32": 1.46, "N31–C36": 1.46}, "bader_charge_e": -1.33, "bader_charges_e": {"Ni1": -0.1, "C2": 0.03, "C6": 0.5, "O8": -1.26, "C9": 0.28, "N12": -0.93, "C13": 0.29, "C17": 0.3, "C21": 0.03, "C25": 0.42, "O27": -1.2, "C28": 0.33, "N31": -0.95, "C32": 0.32, "C36": 0.34}, "work_function_eV": {"clean": 4.87, "with_it": 3.7}, "d_band_centre_of_the_bonded_atoms_when_clean_eV": -1.54, "largest_move_of_a_slab_atom_Å": 0.3, "wavenumbers_cm-1": "1224i 31 45 53 60 71 81 87 96 107 114 125 137 149 158 167 187 195 222 236 247 255 263 266 271 277 299 322 342 354 397 407 423 427 441 464 468 501 625 642 659 758 793 824 843 886 899 909 928 967 981 999 1011 1025 1035 1036 1073 1076 1081 1082 1103 1128 1145 1155 1165 1179 1217 1242 1265 1278 1307 1316 1322 1344 1348 1349 1360 1364 1382 1385 1402 1406 1417 1421 1425 1429 1429 1433 1434 1436 1437 1442 1445 1446 1456 1456 2809 2815 2822 2825 2847 2880 2883 2890 2945 2946 2947 2955 2956 2964 2983 2993 3008 3010 3011 3014 3027 3035 3056 3062"}}, "notes": ["Ni(dmap)2* is taken as it lands from the gas, with no full bond from its Ni to the slab. A form with one may be much lower, and may be the one in which it lands on another face.", "Whatever has over nine atoms other than H is in a wider cell than the rest. Each energy is taken against its own cell's clean slab."], "run_times": ["a search for a fragment's poses with the learned potential PET-MAD (151 atoms): 1,405 s on 16 vCPUs (AMD EPYC).", "a search for a step's saddles with the learned potential PET-MAD, 2 runs (152 atoms): 6,854 to 8,960 s each on 16 vCPUs (AMD EPYC, Intel Xeon).", "rev-vdW-DF2 search for a saddle and its ends in our DFT code, with the learned potential PET-MAD choosing the steps, 2 runs (152 atoms): 6,256 to 11,408 s each on 16 vCPUs (AMD EPYC, Intel Xeon).", "rev-vdW-DF2 relaxation of a slab in our DFT code (112 atoms): 39 s on 16 vCPUs (AMD EPYC).", "rev-vdW-DF2 single point on a slab in our DFT code, with a search for lower electronic states, 3 runs (112 to 152 atoms): 30 to 543 s each on 16 vCPUs (AMD EPYC, Intel Xeon).", "r²SCAN+rVV10 single point on a slab in our DFT code, with a search for lower electronic states, 2 runs (112 to 152 atoms): 181 to 307 s each on 16 vCPUs (AMD EPYC, Intel Xeon).", "optB88-vdW single point on a slab in our DFT code, with a search for lower electronic states, 2 runs (112 to 152 atoms): 49 to 101 s each on 16 vCPUs (AMD EPYC).", "RPBE single point on a slab in our DFT code, with a search for lower electronic states, 2 runs (112 to 152 atoms): 39 to 86 s each on 16 vCPUs (AMD EPYC, Intel Xeon).", "searches for saddles and their ends with a learned potential, and not DFT (152 atoms): 29 s on one shared H100.", "rev-vdW-DF2 relaxation of a held top in our DFT code, with the learned potential PET-MAD choosing the steps (152 atoms): 150 s on 16 vCPUs (AMD EPYC).", "rev-vdW-DF2 force constants of an adsorbate by finite differences in our DFT code, 7 runs (152 atoms): 955 to 1,786 s each on 16 vCPUs (AMD EPYC, Intel Xeon)."]}